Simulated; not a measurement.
{"material": "amorphous Zn₆₂Ga₁₇Si₁₂In₉ oxide", "family": "amorphous oxide semiconductors", "design": {"base": "Zn", "second": "Ga", "second_percent": 17, "third": "Si", "third_percent": 12, "fourth": "In", "fourth_percent": 9}, "nominal_atomic_percent": {"Ga": 7.56, "In": 4.0, "O": 55.56, "Si": 5.33, "Zn": 27.56}, "method": "One cell of this glass, which learned potentials quenched from the melt and DFT then relaxed. One cell's values scatter about the glass's. Springs kept the hot anions from pairing. So fast a quench leaves more disorder than a real glass has, and the composition may really crystallise or unmix. VASP then calculated the cells in r²SCAN+rVV10 at one k-point, without spin. A cell counts as relaxed if no force is over 0.15 eV/Å. A learned potential proposes how the ions follow a strain or a field, and directions in which it slides are pinned. That can leave one cell's modulus a fifth too high. The moduli are Voigt's averages, an upper bound. Neighbours are counted within 1.32 times the cation's usual distance to its three nearest anions, and their means are over the cations. The mean bond length averages each kind of bond's median. The formation energy is from the elements' crystals and molecules, whose runs had their own cutoff and k-meshes, with no correction. The electrons' responses are plain r²SCAN's. ε∞ is from our DFT code, by perturbation theory on a 3×3×3 mesh, with the cells as VASP had relaxed them. The ions' part of κ is VASP's, with Born charges from a finite field at one k-point. The spectrum is VASP's, of independent electrons on a 3×3×3 mesh, with the empty bands raised by HSE06's shift. Tauc's line is fitted where α is 30,000 to 200,000 per cm, and no gap is given where it ends well below the cells' lowest transitions. The index is at 633 nm, from our DFT code's ε∞, with that spectrum's dispersion.", "check_against_measurements": {"summary": "Against measurements on dense films and bulk glasses of oxides and oxynitrides, this method's mean error, and its root-mean-square error in a change, were: density 1% low and 5% (45 cases); Young's modulus 18% low and 21% (29 cases); index 1% high and 3% (34 cases); dielectric constant κ 3% low and 37% (76 cases); Tauc gap 13% low and 23% (31 cases, and 1 with no value). Over amorphous materials of all sorts, they were 1% high and 2% for 50 bond lengths, and 1% high and 13% for 53 coordination numbers. No formation energy or thermal conductivity was compared. Those cases had ε∞ from VASP's finite field at one k-point, so the index and κ with our DFT code's ε∞ haven't been compared with measurements.", "properties": {"density": {"bar": "met", "least_change_taken_as_resolved": "12%"}, "Young's modulus": {"bar": "missed, with an error in a change of 21% (23% among films), against a bar of 11% and 64% for predicting no change", "least_change_taken_as_resolved": "26%"}, "refractive index": {"bar": "missed, with an error in a change of 4.1% among films, against a bar of 3.5% and 19% for predicting no change", "least_change_taken_as_resolved": "7%"}, "dielectric constant κ": {"bar": "missed, with an error in a change of 37% (45% among films), against a bar of 15% and 90% for predicting no change", "least_change_taken_as_resolved": "57%"}, "mean bond length": {"bar": "missed, with an error in a change of 2.7% among films, against a bar of 2% and 22% for predicting no change", "least_change_taken_as_resolved": "4%"}, "mean coordination number": {"bar": "missed, with an error in a change of 13% (15% among films), against a bar of 10% and 69% for predicting no change", "least_change_taken_as_resolved": "17%"}}}, "atoms_in_the_cell": {"Ga": 8, "In": 4, "O": 55, "Si": 5, "Zn": 27}, "density_g_per_cm3": 5.241, "youngs_modulus_gpa": 92.642, "mean_coordination": 4.318, "mean_bond_length_angstrom": 1.944, "formation_energy_ev_per_atom": -1.878, "static_dielectric_constant": 11.237, "refractive_index": 1.976, "bulk_modulus_gpa": 95.425, "shear_modulus_gpa": 34.615, "electronic_dielectric_constant": 3.754, "hse06_gap_between_levels_at_gamma_ev": 2.998, "failures": [], "structure_from_the_learned_potential": {"cubic_cell_side_angstrom": 10.687, "positions_angstrom": {"Ga": [[6.117, 5.612, 6.338], [5.068, 0.738, 7.095], [4.411, 3.583, 0.263], [1.653, 8.628, 0.236], [0.089, 1.354, 4.148], [3.393, 4.616, 5.07], [7.29, 1.685, 10.453], [4.113, 6.302, 9.983]], "In": [[2.983, 0.857, 9.587], [2.238, 2.97, 2.543], [6.457, 8.897, 0.09], [7.985, 3.044, 7.049]], "O": [[0.253, 2.996, 10.038], [5.773, 9.199, 4.463], [4.726, 1.619, 8.681], [6.817, 4.841, 2.817], [9.224, 5.785, 8.911], [3.769, 0.714, 5.778], [2.23, 8.19, 6.08], [3.689, 4.471, 9.391], [0.752, 0.057, 5.273], [1.16, 5.453, 8.138], [6.034, 6.692, 10.192], [6.035, 8.014, 1.977], [3.33, 10.047, 3.439], [8.841, 9.406, 2.586], [5.153, 9.552, 7.403], [10.134, 9.725, 7.924], [4.465, 5.971, 5.752], [10.504, 7.94, 4.13], [3.115, 7.026, 3.336], [0.832, 8.964, 1.949], [0.163, 8.305, 9.897], [6.441, 4.462, 7.805], [7.086, 4.347, 5.224], [6.906, 0.146, 0.635], [0.815, 1.384, 2.361], [8.204, 2.515, 9.101], [1.233, 2.752, 4.641], [1.747, 5.452, 5.308], [10.345, 7.182, 6.907], [8.783, 5.058, 0.669], [8.598, 2.122, 1.164], [2.165, 10.372, 0.311], [9.768, 7.1, 1.747], [9.374, 4.661, 3.776], [2.637, 9.647, 8.362], [4.357, 5.269, 1.056], [3.164, 2.339, 0.696], [7.8, 6.799, 4.345], [9.0, 1.324, 3.939], [3.521, 3.487, 6.515], [6.141, 3.068, 0.347], [8.202, 9.533, 5.647], [3.921, 7.257, 8.331], [3.947, 3.656, 3.591], [9.68, 4.571, 6.706], [1.756, 1.901, 8.19], [1.307, 4.714, 2.056], [9.625, 1.773, 6.806], [6.336, 1.364, 3.503], [4.64, 9.301, 9.934], [8.365, 8.618, 9.825], [2.678, 7.139, 0.191], [7.051, 7.037, 7.001], [6.595, 1.507, 6.454], [9.908, 0.253, 10.123]], "Si": [[10.311, 5.755, 7.645], [4.078, 8.897, 8.482], [9.741, 9.475, 9.479], [10.141, 8.409, 2.615], [7.886, 5.22, 4.049]], "Zn": [[9.348, 6.927, 10.572], [2.698, 6.432, 6.942], [8.021, 0.613, 2.321], [2.271, 2.006, 6.278], [9.723, 10.607, 6.262], [7.551, 0.66, 5.014], [2.654, 6.037, 1.826], [6.467, 8.705, 6.233], [2.029, 10.538, 2.209], [10.441, 1.608, 8.559], [9.296, 3.956, 9.89], [5.799, 3.167, 3.724], [7.638, 3.747, 1.448], [1.751, 3.785, 8.993], [9.122, 7.769, 5.562], [7.301, 8.538, 3.421], [1.591, 7.25, 4.451], [7.221, 6.197, 8.756], [1.014, 8.709, 7.466], [4.865, 0.316, 4.07], [6.014, 6.156, 1.526], [4.433, 8.318, 3.318], [2.526, 9.911, 5.278], [0.151, 4.316, 5.138], [10.189, 5.205, 2.042], [4.732, 3.501, 7.981], [10.454, 1.651, 0.724]]}}, "structure_relaxed_by_dft": {"cubic_cell_side_angstrom": 10.641, "positions_angstrom": {"Ga": [[6.141, 5.612, 6.318], [5.031, 0.76, 7.03], [4.404, 3.567, 0.258], [1.617, 8.628, 0.212], [0.048, 1.342, 4.141], [3.462, 4.93, 4.811], [7.261, 1.65, 10.354], [4.105, 6.284, 9.96]], "In": [[2.96, 0.883, 9.545], [2.21, 2.95, 2.533], [6.373, 8.838, 0.131], [7.97, 3.026, 6.98]], "O": [[0.241, 2.962, 9.973], [5.696, 9.095, 4.476], [4.693, 1.652, 8.615], [6.764, 4.763, 2.826], [9.206, 5.741, 8.909], [3.725, 0.753, 5.704], [2.239, 8.147, 6.065], [3.679, 4.466, 9.329], [0.66, 10.555, 5.114], [1.177, 5.438, 8.156], [6.02, 6.692, 10.15], [5.967, 7.924, 2.008], [3.287, 9.82, 3.428], [8.78, 9.351, 2.573], [5.092, 9.53, 7.37], [10.019, 9.65, 7.84], [4.566, 6.169, 5.676], [10.391, 7.841, 4.136], [3.128, 6.673, 3.483], [0.826, 8.866, 1.963], [0.138, 8.258, 9.819], [6.451, 4.476, 7.795], [7.057, 4.266, 5.221], [6.853, 0.126, 0.621], [0.805, 1.364, 2.356], [8.195, 2.46, 8.997], [1.237, 2.722, 4.611], [1.729, 5.422, 5.362], [10.315, 7.134, 6.89], [8.63, 5.016, 0.682], [8.583, 2.082, 1.102], [2.067, 10.392, 0.315], [9.686, 7.044, 1.742], [9.338, 4.6, 3.771], [2.569, 9.616, 8.337], [4.345, 5.262, 1.038], [3.12, 2.345, 0.66], [7.73, 6.719, 4.341], [8.907, 1.365, 3.876], [3.75, 3.649, 6.249], [6.132, 3.047, 0.294], [8.115, 9.473, 5.573], [3.898, 7.236, 8.309], [3.929, 3.708, 3.47], [9.646, 4.539, 6.703], [1.813, 1.974, 8.082], [1.26, 4.666, 1.978], [9.621, 1.765, 6.677], [6.232, 1.329, 3.458], [4.572, 9.306, 9.906], [8.283, 8.572, 9.779], [2.68, 7.155, 0.225], [7.14, 7.025, 6.978], [6.572, 1.509, 6.395], [9.85, 0.248, 10.027]], "Si": [[10.286, 5.717, 7.646], [4.022, 8.878, 8.452], [9.653, 9.42, 9.402], [10.071, 8.342, 2.624], [7.841, 5.145, 4.031]], "Zn": [[9.272, 6.892, 10.535], [2.677, 6.372, 6.96], [7.989, 0.585, 2.268], [2.411, 2.236, 6.197], [9.64, 10.531, 6.184], [7.471, 0.632, 4.929], [2.609, 6.001, 1.791], [6.403, 8.649, 6.241], [2.0, 10.457, 2.246], [10.43, 1.639, 8.44], [9.211, 3.909, 9.88], [5.698, 3.102, 3.891], [7.573, 3.627, 1.516], [1.757, 3.785, 9.032], [8.998, 7.676, 5.616], [7.246, 8.478, 3.436], [1.51, 7.205, 4.491], [7.22, 6.163, 8.742], [0.98, 8.648, 7.432], [4.8, 0.214, 3.985], [6.063, 6.07, 1.501], [4.389, 8.079, 3.437], [2.48, 9.9, 5.3], [0.158, 4.277, 5.138], [10.092, 5.144, 2.012], [4.709, 3.539, 7.89], [10.454, 1.581, 0.691]]}}, "run_times": ["r²SCAN response to a field in our DFT code, 4 runs (97 to 101 atoms): 25 to 28 s each on one H100."]}